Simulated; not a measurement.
{"formula": "MgGa2GeN4", "space_group": "I-42m", "property": "point defect", "of": {"defect": "Al on Ge's site"}, "method": {"name": "HSE06 supercell at one k-point, with the atoms held where r²SCAN left them after a search in PBEsol, and corrected for its size", "program": "VASP 6.6.1, with our DFT code for the band gap and the permittivities, and pydefect 0.10.1 for the correction", "known_error": "Only two deep acceptors' levels were checked, which were 0.06 and 0.13 eV deeper than measured; it binds localised holes less deeply than our study in r²SCAN, by up to 2 eV in the widest gaps."}, "notes": ["Charges from +1 to −1 were calculated, in a supercell of 80 atoms whose images lie 9.9 Å apart. There, at one mean-value k-point, away from Γ, VASP relaxed nine defect structures with PBEsol, and then, with r²SCAN, the best at each charge that the defect held. A relaxation stops, often at its first step in the second functional, once it is predicted to gain under 4 meV more in the first or 8 meV in the second, and that gain is counted. One that runs out of steps may have up to 50 meV left. The size correction (after Kumagai and Oba) uses a static permittivity of 9.1 to 9.7 by axis.", "Only the nearest neighbours are listed, so longer bonds may be left out.", "The remaining notes are on the crystal's structure and ground state.", "The gap in r²SCAN is typically 20 to 30% too narrow, by our tests."], "caution": "Some of these results are doubtful; see the notes after them.", "structure": {"cell": {"a": 4.574, "c": 8.815}, "sites": [["Mg", "2a", 0, 0, 0], ["Ga", "4d", 0, 0.5, 0.25], ["Ge", "2b", 0, 0, 0.5], ["N", "8i", 0.2319, 0.2319, 0.3742]], "relaxed_in": "r²SCAN", "starting_structure": "a calculated one from the Alexandria database"}, "values": {"host_band_gap_eV": 3.43, "stable_charges": [0, -1], "further_charges_may_be_stable": true, "transition_levels": [{"charges": "0/-1", "above_valence_band_eV": 0.54, "below_conduction_band_eV": 2.88}]}, "ground_state": {"method": "r²SCAN", "program": "our DFT code", "energy_above_hull_meV_per_atom": 24, "magnetic_order": "none"}, "notes_on_the_results": {"notes": ["VASP then ran HSE06 on two of the defect's structures and on the perfect cell, with the atoms held. Those are the states that were stable in r²SCAN or might become so, and the hybrid hasn't tested any other charge. The valence-band top is the perfect cell's highest level, moved by r²SCAN's step from its k-point to the true top, and the gap of 3.4 eV is HSE06's by our DFT code.", "As the Fermi level rises through the gap, the defect's charge goes from 0 to −1. (0/−1) lies 0.54 eV above the valence-band top and 2.88 eV below the conduction-band bottom. No positive state was found to be stable in the gap (but no starting structure put a second hole into the first one's distortion).", "Counting from the valence-band top, the study from r²SCAN's energies, in the same gap, has (0/−1) at 0.77 eV. That study's energy at a charge of 0 isn't plain r²SCAN's, whose self-interaction tends to spread a carrier. The trapped hole's energy is taken from its orbital, as calculated in the same structure without that carrier.", "At a charge of −1, it has 4 N at 1.87 Å, where Ge had 4 N at 1.87 Å. At a charge of 0, with one unpaired electron and 74% of the atoms' spin on two N, it has 4 N at 1.84 to 1.89 Å, where Ge had 4 N at 1.87 Å.", "With self-interaction taken out, the study in r²SCAN traps a hole 0.77 eV from the valence-band top, at a charge of 0. Methods can differ by half an eV or more on such a carrier, even on one structure.", "HSE06 often makes so wide a gap too narrow, by a few tenths of an eV or, in the widest, by over 2 eV, so levels may lie further from one edge or both than is given, and one just inside the true gap may be missed."]}, "run_times": {"this_property": ["Our DFT code, r²SCAN single point (8 atoms, 5×5×5 k-mesh): 6 s on 4 vCPUs (AMD EPYC).", "Our DFT code, HSE06 single point with band energies (8 atoms, 5×5×5 k-mesh, bands at 1 k-point): 22 s on 16 vCPUs (AMD EPYC).", "Our DFT code, r²SCAN single point with band energies (8 atoms, 245 k-points, bands at 4 k-points): 7 s on 4 vCPUs (AMD EPYC).", "Our DFT code, r²SCAN DFPT Γ-point phonons, permittivity and Born charges with their ground state (8 atoms, 147 k-points, further k-points of its own for the field's response): 18 s on 16 vCPUs (AMD EPYC).", "pydefect, finite-size charge corrections, 12 runs: 2 to 4 s each on 4 vCPUs (AMD EPYC), summing to 29 s.", "Its runs, timed or not, include those on the perfect crystal, and the semilocal search for the defect's structures."]}}